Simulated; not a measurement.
{"formula": "Cs3RuCl6", "space_group": "C2/m", "property": "Bader charges", "method": {"name": "r²SCAN+rVV10, with Bader's analysis of the density", "program": "our DFT code", "known_error": "In our tests on over 100 crystals, our DFT code's and VASP's mean charges of an element differed by 0.01 e in the median, and by about 0.3 e at most, in perchlorates, where our DFT code's match a calculation with all the electrons."}, "notes": ["A Bader charge is not an oxidation state: in a salt it's usually smaller, and in an alloy it also counts how the atoms share the space.", "Our own script averages the atoms' charges, and gives any maximum of the density on a bond between two like atoms of a non-metal or metalloid to those atoms.", "The remaining notes are on the crystal's structure and ground state.", "Without a U, the gap in r²SCAN+rVV10 of a compound with moments on an open d shell can be several times too narrow.", "r²SCAN+rVV10 can choose the wrong magnetic order, or give one to a crystal that really has none."], "caution": "The crystal's structure or ground state is in some doubt; see the notes after the results.", "structure": {"cell": {"a": 12.928, "b": 7.441, "c": 8.098, "beta": 121.69}, "sites": [["Cs", "2a", 0, 0, 0], ["Cs", "4i", 0.2332, 0, 0.7361], ["Ru", "2d", 0, 0.5, 0.5], ["Cl", "4i", 0.2964, 0, 0.2308], ["Cl", "8j", 0.0496, 0.2746, 0.346]], "relaxed_in": "r²SCAN+rVV10", "starting_structure": "a calculated one from the Alexandria database"}, "values": {"mean_charges_e": {"Cs": 0.87, "Ru": 1.24, "Cl": -0.64}, "mean_basin_volumes_Å3": {"Cs": 39.0, "Ru": 13.4, "Cl": 32.5}}, "ground_state": {"method": "r²SCAN+rVV10", "program": "our DFT code", "energy_above_hull_meV_per_atom": 52, "magnetic_order": "ferromagnetic", "kind_of_order_is_decided_in_this_method": false}, "notes_on_the_results": {"notes": ["The remaining notes are on the crystal's structure and ground state.", "The magnetic order is undecided, since the lowest states are too close to rank with confidence. The spins lie 7.4 Å or more apart and hardly couple, so they would be paramagnetic at all but the lowest temperatures.", "The ground state leaves out spin–orbit coupling, which is strong on Ru, and can change or remove the moments, and with them the order and any gap."]}, "run_times": {"this_property": ["Our DFT code, r²SCAN+rVV10 single point with Bader charges (10 atoms, 120 k-points, spin-polarised): 46 s on 16 vCPUs (Intel Xeon)."]}}